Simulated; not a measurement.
{"formula": "La12Co5Sn", "space_group": "Immm", "property": "Mössbauer parameters", "of": {"nucleus": "119Sn"}, "method": {"name": "r²SCAN", "program": "dft", "known_error": "In our tests its isomer shifts missed 27 measured ones by 0.12 mm/s on average, and its splittings were typically a quarter off, and too large for tin(II)."}, "notes": ["The parameters are for atoms at rest. Velocities are for the γ ray of 23.87 keV. The splitting has the sign of eQVzz, for the excited level's tabulated quadrupole moment Q of −132 mb (Stone, IAEA, INDC(NDS)-0833, 2021).", "The hyperfine field rests on the calculated magnetic order, leaves out its orbital and dipolar parts, and isn't given as a value. At Sb in Pd₂MnSb it was 15% too large (Phys. Rev. C 13, OSTI 7362589).", "The isomer shift is against CaSnO₃ or SnO₂, from the density at the nucleus by a straight line that is fitted to the measured shifts of 27 sites. How well it ranks similar crystals hasn't been tested.", "Spin–orbit coupling is left out, which can move the gradients at and beside Sn. In our tests it moved some heavy elements' by next to nothing, and Bi's in Bi₂Se₃ by over half.", "The gradients are those of the magnetic state, whose order, uneven filling of the orbitals or slight distortion can give a site a gradient or an asymmetry that the structure's symmetry forbids.", "The remaining notes are on the crystal's structure and ground state.", "r²SCAN puts the magnetic metals Cr, Fe and Co too low in energy beside many of their compounds, so one that has been made can seem unstable, most of all where that element is among its competing phases.", "r²SCAN can give a metal moments that are too large, or that the real one lacks, and can choose the wrong order."], "caution": "The crystal's structure or ground state is in some doubt; see the notes after the results.", "values": {"sites": {"Sn": {"isomer_shift_mm_per_s": 1.86, "quadrupole_splitting_mm_per_s": -0.36, "Vzz_1e21_V_per_m2": 4.16, "asymmetry": 0.49, "Vzz_axis": "along b", "contact_hyperfine_field_T": null}}}, "structure": {"cell": {"a": 9.631, "b": 10.085, "c": 10.452}, "sites": [["La", "8l", 0, 0.1907, 0.2103], ["La", "8m", 0.3177, 0, 0.3306], ["La", "8n", 0.3046, 0.1723, 0], ["Co", "2a", 0, 0, 0], ["Co", "4g", 0, 0.3099, 0], ["Co", "4j", 0.5, 0, 0.1452], ["Sn", "2c", 0.5, 0.5, 0]], "relaxed_in": "r²SCAN", "starting_structure": "a calculated one from the Alexandria database"}, "ground_state": {"method": "r²SCAN", "program": "dft", "energy_above_hull_meV_per_atom": 42, "magnetic_order": "antiferromagnetic"}, "notes_on_the_results": {"notes": ["At Sn the calculation gives a contact hyperfine field of size 3.8 T.", "By Löwdin's projections, Sn's valence shell holds 1.43 s and 3.13 p electrons, of which the p orbital along the axis of Vzz holds 1.05 electrons, and the two across it 1.04 each on average. These counts move charge from anions to cations, so they compare only between sites with like neighbours, and to about 0.03 electron. In our tests an imbalance of under 0.2 electron followed the gradient poorly. In a few test crystals an s electron was worth about +3.6 mm/s of shift, and a p electron −0.4.", "The remaining notes are on the crystal's structure and ground state.", "The crystal's relaxation moved far from the starting structure."]}, "run_times": {"this_property": ["r²SCAN single point with electric field gradients, 2 runs (36 atoms, spin-polarised): 3.7 min (54 k-points) and 8.9 min (120 k-points) on 16 vCPUs (AMD EPYC).", "r²SCAN single point (36 atoms, 96 k-points, spin-polarised): 8.1 min on 16 vCPUs (AMD EPYC).", "Together these used 5.5 vCPU-hours."]}}